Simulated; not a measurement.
{"title": "As in place of C, by its depth in diamond(001)-2×1", "sort": "surface segregation", "process": "epitaxy on diamond from the vapour, or its doping, pretreatment or contamination", "equation": "As (deep) + C (shallow) → As (shallow) + C (deep)", "surface": "diamond(001)-2×1: rows of dimers, eight to a cell. It is clean.", "series": [{"series": "surface segregation, as the crystal changes (dopant: As; face: (001)-2×1; cover: none)", "what_changes": "the crystal", "here": "diamond"}, {"series": "surface segregation, as the dopant changes (crystal: diamond; face: (001)-2×1; cover: none)", "what_changes": "the dopant", "here": "As"}, {"series": "surface segregation, as the cover changes (dopant: As; crystal: diamond; face: (001)-2×1)", "what_changes": "the cover", "here": "none"}], "method": {"slab": "The slab has 14 atomic layers, and was built at the bulk's r²SCAN+rVV10 lattice constants. Its lowest two layers are held, as is the underside's ending of H on dimers. The top's reconstruction and cover were chosen, and weren't tested against others. The dopant was relaxed from the lattice's sites. No other form, such as an interstitial, was searched for. For this record DFT relaxed all but the 48 held atoms of the slab's 240 (AsC₂₂₃H₁₆), in a periodic cell of 10.06 by 10.06 Å at 90° (1.01 nm²) that is 25 Å high.", "dft": "Plane-wave PAW DFT in our DFT code, with a cutoff of 510 eV (around which the plane waves fade out), a 2×2 mesh of k-points shifted from Γ by 0.5 and 0.5 of a step, Gaussian smearing of 0.02 eV and a dipole correction. Structures were converged on r²SCAN+rVV10's own forces, to 0.03 eV/Å unless a doubt says otherwise, by our optimiser, in which a learned potential only chooses the next point. Each energy is then a single point with a search for lower electronic states, magnetic ones included. The values in HSE06-D3(BJ), rev-vdW-DF2, RPBE and ωB97M-V are such single points on r²SCAN+rVV10's structures, and not those methods' own minima or saddles. RPBE has no dispersion term, so can put a state that dispersion binds, as it does a large adsorbed molecule, far too high.", "search": "Each slab was relaxed by DFT from the built lattice, with no search for rebuilt forms, so a lower form may exist.", "warnings": "The optimiser's points go through the program's interface for dynamics, which can warn of a trajectory's energy whenever the search jumps to an unrelated structure. A real change of electronic state at a given structure shows against its single point, and is then listed as a doubt."}, "known_errors": ["This sort of step missed our check against measurements. Against 6 measured segregation enthalpies on Si(001) and Ge(001), r²SCAN+rVV10 was off by 0.29 eV on average (53% of their mean size), and too low in 4. On the same structures the error was 0.30 eV (53%) in HSE06-D3(BJ), 0.26 eV (47%) in rev-vdW-DF2, 0.28 eV (51%) in RPBE. Of 9 differences over 0.3 eV between those cases, r²SCAN+rVV10 had the right sign in 8, and was off by 0.39 eV (72%) on average. The references are all one laboratory's, from growth that may not have reached equilibrium, and no compound was checked.", "On our structures, mostly of non-metals, VASP's single points repeated 133 of r²SCAN+rVV10's barriers to 0.008 eV on average (1% of their mean size), and 159 reaction energies to 0.012 eV (1%). A finer k-mesh moved such values by under 0.01 eV on average (under 1%), and by 0.17 eV at most.", "Segregation energies can depend more on the k-mesh than that average, where the dopant gives a carrier. A dopant can also give its carrier to the surface's own states, and its energy then needn't have levelled off by the deep reference's layer.", "Energies are electronic ones, extrapolated to no smearing, with no zero-point, thermal or entropy terms and no spin–orbit coupling. They hold for this slab and coverage, and the slab's size wasn't varied for this case."], "doubts": ["Some of these results are doubtful; see the notes after them."], "values": [{"quantity": "segregation energy to the top atomic layer"}, {"quantity": "segregation energy to the second atomic layer"}, {"quantity": "segregation energy to the third atomic layer (between the dimer rows)"}, {"quantity": "segregation energy to the third atomic layer (under a dimer row)"}, {"quantity": "segregation energy to the fourth atomic layer (between the dimer rows)"}, {"quantity": "segregation energy to the fourth atomic layer (under a dimer row)"}, {"quantity": "segregation energy to the sixth atomic layer"}], "notes": ["HSE06-D3(BJ)'s values are less sure, since the program warned of the state “As in the fourth atomic layer (between the dimer rows)”, the state “As in the sixth atomic layer” and the state “As in the ninth atomic layer” (gap may close, changed order, density in vacuum, unfinished search).", "In HSE06-D3(BJ) the total moment of the state “As in the ninth atomic layer” doesn't fit the number of electrons, since levels are partly filled over the k-points. A state with a gap may lie lower in that method.", "rev-vdW-DF2's values are less sure, since the program warned of the state “As in the second atomic layer”, the state “As in the third atomic layer (under a dimer row)”, the state “As in the fourth atomic layer (under a dimer row)” and the state “As in the ninth atomic layer” (unconfirmed state, density in vacuum).", "In rev-vdW-DF2 the atoms' moments differ much from r²SCAN+rVV10's in the state “As in the top atomic layer”, the state “As in the second atomic layer”, the state “As in the third atomic layer (between the dimer rows)”, the state “As in the third atomic layer (under a dimer row)”, the state “As in the fourth atomic layer (under a dimer row)” and the state “As in the ninth atomic layer”.", "RPBE's values are less sure, since the program warned of the state “As in the second atomic layer”, the state “As in the third atomic layer (under a dimer row)”, the state “As in the fourth atomic layer (under a dimer row)” and the state “As in the ninth atomic layer” (unconfirmed state, density in vacuum).", "In RPBE the atoms' moments differ much from r²SCAN+rVV10's in the state “As in the top atomic layer”, the state “As in the second atomic layer”, the state “As in the third atomic layer (between the dimer rows)”, the state “As in the third atomic layer (under a dimer row)”, the state “As in the fourth atomic layer (under a dimer row)” and the state “As in the ninth atomic layer”.", "In ωB97M-V the atoms' moments differ much from r²SCAN+rVV10's in the state “As in the top atomic layer”."], "states": {"about": "All of these are r²SCAN+rVV10's, unless a key names another method. An atom's number is its place in the cell, and a bonded neighbour is any atom within about 1.3 times the sum of the covalent radii, which at a saddle can be a mere contact. Atoms' moments are Hirshfeld's. A slab's gap and edges are those of the whole thin slab at its k-points, surface states and underside included, so they aren't the material's own. Those points omit Γ, so they can overstate even the slab's gap, and serve only to compare states. The dipole is the whole cell's, and is positive where its positive end is on top.", "each": [{"state": "As in the top atomic layer", "formula": "AsC₂₂₃H₁₆", "forms_relaxed_by_dft": 1, "bonded_neighbours_Å": {"As6": "C22 1.97, C26 1.97, C7 2.01"}, "bader_charges_e": {"As6": 0.9}, "moments_muB": {"cell": 1.0, "C7": 0.64, "C15": 0.32, "C14": -0.31, "C5": 0.29}, "gap_eV": {"r²SCAN+rVV10": 1.83, "HSE06-D3(BJ)": 2.5}, "band_edges_from_the_vacuum_eV": {"r²SCAN+rVV10": {"highest_filled": -5.76, "lowest_empty": -3.93}, "HSE06-D3(BJ)": {"highest_filled": -6.13, "lowest_empty": -3.63}}, "dipole_e_Å": -1.28, "positions_Å": "As6 4.08 3.77 19.06; C7 6.00 3.77 18.45; C22 3.83 2.44 17.64; C26 3.83 5.10 17.64"}, {"state": "As in the second atomic layer", "formula": "AsC₂₂₃H₁₆", "forms_relaxed_by_dft": 1, "bonded_neighbours_Å": {"As22": "C6 1.78, C2 1.79, C38 1.87, C39 1.93"}, "bader_charges_e": {"As22": 1.51}, "moments_muB": {"cell": 1.0, "C14": 0.32, "C10": 0.32, "C11": -0.31, "C16": 0.3}, "gap_eV": {"r²SCAN+rVV10": 0.61, "HSE06-D3(BJ)": 1.0}, "band_edges_from_the_vacuum_eV": {"r²SCAN+rVV10": {"highest_filled": -5.05, "lowest_empty": -4.45}, "HSE06-D3(BJ)": {"highest_filled": -5.19, "lowest_empty": -4.19}}, "dipole_e_Å": -1.51, "positions_Å": "C2 4.45 1.01 18.67; C6 4.45 4.02 18.67; As22 3.74 2.52 18.02; C38 2.34 2.52 16.79; C39 5.07 2.52 16.63"}, {"state": "As in the third atomic layer (between the dimer rows)", "formula": "AsC₂₂₃H₁₆", "forms_relaxed_by_dft": 1, "bonded_neighbours_Å": {"As38": "C21 1.79, C22 1.79, C50 1.83, C54 1.83"}, "bader_charges_e": {"As38": 1.62}, "moments_muB": {"cell": -1.0, "C10": -0.27, "C13": -0.26, "C12": -0.25, "C15": -0.25}, "gap_eV": {"r²SCAN+rVV10": 0.13, "HSE06-D3(BJ)": 0.29}, "band_edges_from_the_vacuum_eV": {"r²SCAN+rVV10": {"highest_filled": -4.78, "lowest_empty": -4.64}, "HSE06-D3(BJ)": {"highest_filled": -4.65, "lowest_empty": -4.35}}, "dipole_e_Å": -1.65, "positions_Å": "C21 0.94 2.51 17.87; C22 4.10 2.52 17.87; As38 2.52 2.52 17.03; C50 2.52 1.13 15.84; C54 2.52 3.90 15.84"}, {"state": "As in the third atomic layer (under a dimer row)", "formula": "AsC₂₂₃H₁₆", "forms_relaxed_by_dft": 1, "bonded_neighbours_Å": {"As39": "8 C at 1.78 to 2.28"}, "bader_charges_e": {"As39": 1.78}, "moments_muB": {"cell": 1.0, "C13": -0.28, "C16": 0.28, "C12": -0.28, "C9": 0.28}, "gap_eV": {"r²SCAN+rVV10": 0.53, "HSE06-D3(BJ)": 1.01}, "band_edges_from_the_vacuum_eV": {"r²SCAN+rVV10": {"highest_filled": -4.92, "lowest_empty": -4.39}, "HSE06-D3(BJ)": {"highest_filled": -5.09, "lowest_empty": -4.07}}, "dipole_e_Å": -1.67, "positions_Å": "C2 4.31 1.21 18.46; C3 5.76 1.21 18.47; C6 4.30 3.82 18.47; C7 5.76 3.82 18.46; C22 3.68 2.51 17.94; C23 6.38 2.52 17.94; As39 5.03 2.52 16.74; C51 5.03 1.09 15.67; C55 5.03 3.94 15.67"}, {"state": "As in the fourth atomic layer (between the dimer rows)", "formula": "AsC₂₂₃H₁₆", "forms_relaxed_by_dft": 1, "bonded_neighbours_Å": {"As54": "C38 1.80, C42 1.80, C70 1.81, C69 1.81"}, "bader_charges_e": {"As54": 1.61}, "moments_muB": {"cell": 1.0, "C13": 0.23, "C14": 0.22, "C16": -0.18, "C15": -0.17}, "gap_eV": {"r²SCAN+rVV10": 0.1, "HSE06-D3(BJ)": 0.2}, "band_edges_from_the_vacuum_eV": {"HSE06-D3(BJ)": {"highest_filled": -4.5, "lowest_empty": -4.3}}, "dipole_e_Å": -1.81, "positions_Å": "C38 2.52 2.33 17.07; C42 2.52 5.21 17.07; As54 2.52 3.77 15.99; C69 1.13 3.77 14.83; C70 3.90 3.77 14.83"}, {"state": "As in the fourth atomic layer (under a dimer row)", "formula": "AsC₂₂₃H₁₆", "forms_relaxed_by_dft": 1, "bonded_neighbours_Å": {"As55": "C39 1.75, C43 1.75, C71 1.75, C70 1.75"}, "bader_charges_e": {"As55": 1.7}, "moments_muB": {"cell": 1.0, "C3": 0.35, "C11": 0.34, "C4": -0.27, "C1": 0.27}, "gap_eV": {"r²SCAN+rVV10": 0.32, "HSE06-D3(BJ)": 0.68}, "band_edges_from_the_vacuum_eV": {"r²SCAN+rVV10": {"highest_filled": -4.75, "lowest_empty": -4.43}, "HSE06-D3(BJ)": {"highest_filled": -4.79, "lowest_empty": -4.12}}, "dipole_e_Å": -1.8, "positions_Å": "C39 5.03 2.30 16.76; C43 5.03 5.24 16.76; As55 5.03 3.77 15.81; C70 3.58 3.77 14.83; C71 6.49 3.77 14.83"}, {"state": "As in the sixth atomic layer", "formula": "AsC₂₂₃H₁₆", "forms_relaxed_by_dft": 1, "bonded_neighbours_Å": {"As86": "C102 1.76, C66 1.76, C70 1.76, C103 1.78"}, "bader_charges_e": {"As86": 1.71}, "moments_muB": {"cell": 1.0, "C9": 0.24, "C1": 0.22, "C16": 0.22, "C8": 0.2}, "gap_eV": {"r²SCAN+rVV10": 0.04, "HSE06-D3(BJ)": 0.18}, "band_edges_from_the_vacuum_eV": {"HSE06-D3(BJ)": {"highest_filled": -4.46, "lowest_empty": -4.28}}, "dipole_e_Å": -2.12, "positions_Å": "C66 3.74 1.08 15.09; C70 3.74 3.96 15.09; As86 3.75 2.52 14.08; C102 2.34 2.52 13.03; C103 5.20 2.52 13.05"}, {"state": "As in the ninth atomic layer", "formula": "AsC₂₂₃H₁₆", "forms_relaxed_by_dft": 1, "bonded_neighbours_Å": {"As134": "C118 1.75, C150 1.76, C154 1.76, C119 1.77"}, "bader_charges_e": {"As134": 1.72}, "moments_muB": {"cell": 1.0, "C15": 0.23, "C2": 0.22, "C10": 0.22, "C7": 0.22}, "gap_eV": {"r²SCAN+rVV10": 0.01, "HSE06-D3(BJ)": 0.0}, "dipole_e_Å": -1.85, "positions_Å": "C118 2.34 3.77 12.42; C119 5.21 3.77 12.42; As134 3.76 3.77 11.40; C150 3.76 2.34 10.37; C154 3.76 5.21 10.37"}]}, "notes_on_the_results": {"doubts": ["In at least one state a carrier lies partly on the slab's held underside, so the energies may differ from a thick crystal's.", "As DFT relaxed the state “As in the top atomic layer”, As6–C39 and As6–C43 parted.", "In the deep reference the dopant's carrier lies mostly on atoms of the surface. So that is no neutral dopant in the bulk, and each value depends on the reference's depth, through the two charges' attraction.", "The program warned of the electronic state or energy of the state “As in the second atomic layer” (unconfirmed state).", "The program warned of the electronic state or energy of the state “As in the third atomic layer (under a dimer row)” (unconfirmed state).", "The program warned of the electronic state or energy of the state “As in the fourth atomic layer (under a dimer row)” (unconfirmed state).", "The program warned of the electronic state or energy of the state “As in the ninth atomic layer” (density in vacuum)."]}, "run_times": ["r²SCAN+rVV10 relaxation in our DFT code, with the learned potential PET-MAD choosing the steps, 8 runs (240 atoms): 1,233 to 3,331 s each on 16 vCPUs (AMD EPYC, Intel Xeon).", "r²SCAN+rVV10 single point in our DFT code, with a search for lower electronic states, 8 runs (240 atoms): 1,054 to 4,797 s each on 16 vCPUs (AMD EPYC, Intel Xeon, Intel Xeon 6975P-C).", "rev-vdW-DF2 single point in our DFT code, with a search for lower electronic states, 8 runs (240 atoms): 216 to 1,713 s each on 16 vCPUs (AMD EPYC, Intel Xeon).", "RPBE single point in our DFT code, with a search for lower electronic states, 8 runs (240 atoms): 146 to 1,465 s each on 16 vCPUs (AMD EPYC, Intel Xeon).", "HSE06-D3(BJ) single point in our DFT code, with a search for lower electronic states, 8 runs (240 atoms): 718 to 24,642 s each on 32 vCPUs (AMD EPYC, Intel Xeon).", "ωB97M-V single point in our DFT code, with a search for lower electronic states (240 atoms): 2,389 s on 32 vCPUs (AMD EPYC)."]}